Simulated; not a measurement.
{"formula": "Sr2CaMoO6", "space_group": "P2_1/c", "property": "point defect", "of": {"defect": "Ca vacancy"}, "method": {"name": "r²SCAN supercell at one k-point, searched from several starting structures in PBEsol, corrected for its size, and set against HSE06's band edges", "program": "VASP 6.6.1, with our DFT code for the band edges and the permittivity, and pydefect 0.10.1 for the correction", "known_error": "This sort of defect wasn't checked systematically, but donors' levels deeper than 0.1 eV were 0.4 eV from measured ones on average, and anion vacancies' 0.6 eV; formation energies were 0.5 eV off for Schottky and Frenkel pairs, nearly all in halides, and a like calculation of neutral oxygen vacancies was 0.8 eV off."}, "notes": ["Charges from +4 to −2 were calculated, in a supercell of 80 atoms whose images lie 11.5 Å apart. There, at one mean-value k-point, away from Γ, VASP relaxed 56 defect structures with PBEsol, and then, with r²SCAN, the best at each charge that the defect held. A relaxation stops, often at its first step in the second functional, once it is predicted to gain under 4 meV more in the first or 8 meV in the second, and that gain is counted. One that runs out of steps may have up to 50 meV left. The size correction (after Kumagai and Oba) uses a static permittivity of 21 to 25 by axis.", "At a charge of 0 or above, the vacancy's holes can bond the anions around it in many ways. So further starting structures brought those anions together, or moved one towards the empty site. The most promising new structures, if any, were also relaxed in r²SCAN, and count where it finds them clearly lower. A still lower one isn't ruled out.", "Only the nearest neighbours are listed, so longer bonds may be left out.", "The remaining notes are on the crystal's structure and ground state.", "The gap in r²SCAN is typically 20 to 30% too narrow, by our tests."], "caution": "Some of these results are doubtful; see the notes after them.", "values": {"stable_charges": null, "transition_levels": null, "formation_energy_with_fermi_level_at_valence_band_top_eV": null, "formation_energy_with_fermi_level_in_mid_gap_eV": null}, "structure": {"cell": {"a": 5.749, "b": 5.871, "c": 9.979, "beta": 124.98}, "sites": [["Sr", "4e", 0.2583, 0.044, 0.7486], ["Ca", "2a", 0, 0, 0], ["Mo", "2d", 0.5, 0, 0.5], ["O", "4e", 0.191, 0.0268, 0.2733], ["O", "4e", 0.2714, 0.687, 0.04], ["O", "4e", 0.3644, 0.2322, 0.0475]], "relaxed_in": "r²SCAN", "starting_structure": "a measured one from the Crystallography Open Database"}, "ground_state": {"method": "r²SCAN", "program": "our DFT code", "energy_above_hull_meV_per_atom": 0, "magnetic_order": "none"}, "notes_on_the_results": {"notes": ["The band edges are HSE06's, by our DFT code, 3.8 eV apart. Aligned by the mean electrostatic potential, HSE06's valence-band top lies 0.74 eV below r²SCAN's, and its conduction-band bottom 0.27 eV above r²SCAN's, whose gap is 2.78 eV with the supercell's settings. Unless it is said below, a deep level stays put while those edges move, so its depth changes by that edge's shift.", "The defect's levels aren't settled, since at a charge of +4 the whole cell rearranged. Started from the same rearrangement, the perfect supercell gains nothing that matters in PBEsol, so the rearrangement is the defect's own, and reaches too far for this cell.", "The study goes on without counting those runs of the defect, so none of the numbers below is settled. That leaves no calculated state at a charge of +4, though one there may be stable. It may lie far lower, so any formation energy below may be far too high, and any charge beyond those that were calculated is a guess. As the Fermi level rises through the gap, the defect's charge goes from +3 to −2. (+3/−2) lies 1.51 eV above the valence-band top and 2.27 eV below the conduction-band bottom. It takes more than one electron at once (negative U), and there the charge +2 lies 0.03 eV higher, +1 lies 0.06 eV higher, 0 lies 0.49 eV higher and −1 lies 0.24 eV higher with its hole self-trapped (and its self-interaction taken out).", "At a charge of −2, its 6 nearest O (at first 2.30 Å away) move about 0.1 Å outwards. At a charge of +3, with one unpaired electron and 92% of the atoms' spin on three O, one O atom nearby moves 2.0 Å, into the empty site, and then has 2 O at 1.36 Å.", "Formation energy, not settled: 2.11 eV with the Fermi level in mid-gap (−1.66 eV at the valence-band top and −1.68 eV at the conduction-band bottom), under the conditions of growth that favour the defect most, with a chemical potential, counted from the element at 0 K, of −5.55 eV for Ca, in equilibrium with O₂ gas at 1000 K and 1 bar, solid Sr₃MoO₆ (structure by analogy) and solid SrMoO₄ from the Materials Project. Under the conditions that favour it least, it costs 2.78 eV more. Where the energy is below zero, the defect would form until it had moved the Fermi level.", "At a charge of +3 the defect can capture an electron from the conduction-band bottom, which frees 2.25 eV. Its luminescence isn't settled, since its levels aren't, so these numbers are only for information. The atoms then move, by 4.9 amu^½ Å in mass-weighted distance, and give 1.26 eV to phonons, so the emission peaks at 0.99 eV. Of that relaxation, 0.35 eV is the correction for the cell's size, mostly for the ions' polarisation beyond it. The motion and its forces are only those within the cell. By the forces that set off that motion, the phonons' mean energy is 80 meV, and so the Huang–Rhys factor is 16. That makes the band 0.75 eV wide at half its height in the cold, and 0.78 eV at 300 K. The two states' parabolas cross 0.19 eV up, which is the classical barrier to capture without light. Any error in HSE06's gap passes into these energies. This capture is at the level (+3/+2), 1.54 eV above the valence-band top and 2.25 eV below the conduction-band bottom. That isn't among the levels above, since the state at a charge of +2 misses being stable by 0.03 eV where it comes nearest. In that state, one O atom nearby moves 2.0 Å, and then has 2 O at 1.48 Å.", "These further numbers aren't settled. A state at a charge of +4 isn't counted, since the whole cell rearranged. If it is counted, then by r²SCAN's own states, at +4, +3, +2, +1, 0 and −2, without the trapped one, the uncounted state at a charge of +4 misses being stable by 0.58 eV."]}, "run_times": {"this_property": ["Our DFT code, r²SCAN single point (20 atoms, 36 k-points): 19 s on 4 vCPUs (AMD EPYC).", "Our DFT code, HSE06 single point with band energies (20 atoms, 36 k-points, bands at 6 k-points): 3.0 min on 16 vCPUs (AMD EPYC).", "Our DFT code, r²SCAN single point with band energies (20 atoms, 64 k-points, bands at 4 k-points): 29 s on 4 vCPUs (AMD EPYC).", "Our DFT code, r²SCAN DFPT Γ-point phonons, permittivity and Born charges with their ground state (20 atoms, 60 k-points, further k-points of its own for the field's response): 63 s on 16 vCPUs (AMD EPYC).", "pydefect, finite-size charge corrections, 59 runs: 2 to 4 s each on 4 vCPUs, summing to 2.6 min.", "Its runs, timed or not, include those on the perfect crystal, and any on an element, but not those behind its hull of competing phases."]}}